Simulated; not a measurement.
{"formula": "Sc5TiAg4", "space_group": "P4/mmm", "property": "Bader charges", "method": {"name": "r²SCAN, with Bader's analysis of the density", "program": "our DFT code", "known_error": "In our tests on over 100 crystals, our DFT code's and VASP's mean charges of an element differed by 0.01 e in the median, and by about 0.3 e at most, in perchlorates, where our DFT code's match a calculation with all the electrons."}, "notes": ["Sites are numbered by element in the order of the structure's list, and are given only where an element's atoms differ by 0.05 e or more.", "A Bader charge is not an oxidation state: in a salt it's usually smaller, and in an alloy it also counts how the atoms share the space.", "Our own script averages the atoms' charges, and gives any maximum of the density on a bond between two like atoms of a non-metal or metalloid to those atoms.", "Electrons between the atoms, as in an electride, count as an atom's unless the density has a maximum there.", "The remaining notes are on the crystal's structure and ground state.", "r²SCAN can give a metal moments that are too large, or that the real one lacks, and can choose the wrong order."], "structure": {"cell": {"a": 3.356, "c": 17.932}, "sites": [["Sc", "1a", 0, 0, 0], ["Sc", "2g", 0, 0, 0.1952], ["Sc", "2g", 0, 0, 0.3935], ["Ti", "1d", 0.5, 0.5, 0.5], ["Ag", "2h", 0.5, 0.5, 0.0971], ["Ag", "2h", 0.5, 0.5, 0.2944]], "relaxed_in": "r²SCAN", "starting_structure": "a calculated one from the Alexandria database"}, "values": {"mean_charges_e": {"Sc": 1.43, "Ti": -0.92, "Ag": -1.56}, "charges_of_unlike_sites_e": {"Sc1": 1.54, "Sc2": 1.55, "Sc3": 1.26}, "mean_basin_volumes_Å3": {"Sc": 12.7, "Ti": 27.1, "Ag": 27.8}}, "ground_state": {"method": "r²SCAN", "program": "our DFT code", "energy_above_hull_meV_per_atom": 32, "magnetic_order": "antiferromagnetic"}, "run_times": {"this_property": ["Our DFT code, r²SCAN single point with Bader charges (20 atoms, 256 k-points, spin-polarised): 57 s on 16 vCPUs (AMD EPYC)."]}}